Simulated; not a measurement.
{"formula": "Cd2ZnS3", "space_group": "Imm2", "property": "Pockels effect", "method": {"name": "r²SCAN perturbation theory for χ⁽²⁾, the Raman tensors, the Born charges and the vibrations at Γ, in a clamped cell at 0 K and at low optical frequency", "program": "The DFT code, with our own scripts for combining those by Veithen, Gonze and Ghosez's formula", "known_error": "In our tests on ten bulk crystals with gaps over 1.5 eV in r²SCAN, a main entry was typically 16% from the measured one and 0.6 to 1.3 times it, but three or four times off against films of AlN and GaN, and other entries were rougher."}, "notes": ["r is in Voigt's notation, with x, y and z along a, b and c. Symmetry gives the entries that aren't listed, and all change sign in the inverted crystal.", "Each largest value is over all polarisations of the light and directions of the field. The field's sense, which isn't given, is the one that makes r positive, and its parts' signs follow that.", "A field E changes the refractive index n by −n³rE/2.", "The remaining notes are on the crystal's structure and ground state.", "The gap in r²SCAN is typically 20 to 30% too narrow, by our tests."], "structure": {"cell": {"a": 4.013, "b": 12.119, "c": 5.743}, "sites": [["Cd", "4d", 0, 0.3368, 0], ["Zn", "2a", 0, 0, 0.0013], ["S", "2b", 0, 0.5, 0.7219], ["S", "4d", 0, 0.1578, 0.7689]], "relaxed_in": "r²SCAN", "starting_structure": "a calculated one from the Alexandria database"}, "values": {"largest_r_pm_per_V": 3.31, "largest_n3r_pm_per_V": 43.0, "largest_n3r_over_the_permittivity_along_the_field_pm_per_V": 4.77, "of_the_largest_r": {"light_polarised": "at θ = 54° from z and φ = 90° from x", "field": "at θ = 56° from z and φ = 90° from x", "electrons_part_pm_per_V": 2.25, "ions_part_pm_per_V": 1.05, "clamped_permittivity_along_the_field": 9.01, "vibrations_that_give_most": [{"frequency_cm-1": 245, "part_pm_per_V": 0.52, "kinetic_energy": "73% on S, 15% on Zn and 12% on Cd"}, {"frequency_cm-1": 244, "part_pm_per_V": 0.23, "kinetic_energy": "74% on S, 13% on Zn and 13% on Cd"}]}, "r_pm_per_V": {"r42": 2.86, "r51": -2.82, "r23": 2.8, "r13": -2.57, "r33": 0.13}, "electrons_parts_pm_per_V": {"r42": 1.94, "r51": -1.73, "r23": 1.94, "r13": -1.75, "r33": 0.08}, "ions_parts_pm_per_V": {"r42": 0.93, "r51": -1.09, "r23": 0.86, "r13": -0.82, "r33": 0.05}, "refractive_indices_for_light_polarised": {"along a": 2.337, "along b": 2.352, "along c": 2.35}}, "ground_state": {"method": "r²SCAN", "program": "dft", "energy_above_hull_meV_per_atom": 12, "magnetic_order": "none"}, "notes_on_the_results": {"notes": ["The electrons' response keeps r²SCAN's own gap, which is about 1.8 eV on its k-mesh, though a mesh can miss the band edges. The cell is clamped, as above its acoustic resonances, so the part that a piezoelectric strain adds is left out.", "The product n³r is largest for about the same light and field as r.", "The ratio of n³r to the clamped permittivity along the field is largest for about the same light and field as r."]}, "run_times": {"this_property": ["r²SCAN DFPT Raman tensors and χ⁽²⁾ with their ground state (6 atoms, 72 k-points, 576-point k-mesh for the density and further k-points of its own for the field's response): 3.4 min on 16 vCPUs (AMD EPYC).", "r²SCAN DFPT Γ-point phonons, permittivity and Born charges with their ground state (6 atoms, 120 k-points, 540-point k-mesh for the density and further k-points of its own for the field's response): 2.2 min on 4 vCPUs (Intel Xeon 6975P-C).", "Together these used 63 vCPU-minutes."]}}